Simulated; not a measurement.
{"what": "The passage of one Ga atom through monolayer GaS with no defect.", "series": ["Metals through monolayer GaS with no defect (the metal changes)", "Ga through openings in monolayer GaS (the opening changes)", "Ga through sheets with no defect (the sheet changes)"], "method": "Plane-wave PAW DFT in our DFT code, with a smooth cutoff about 360 eV, Gaussian smearing of 0.01 eV, a dipole correction and a search for lower electronic states at each minimum and top. Structures, and every value that names no other method, are from r²SCAN+rVV10 on Γ alone, at its own lattice constant. The values of HSE06+rVV10, rev-vdW-DF2, RPBE are single points at those structures, and not their own minima or saddles. HSE06's rVV10 has our DFT code's own fitted damping. RPBE has no dispersion. Each value under energies includes the change that r²SCAN+rVV10 gave on a Γ-centred 3×3 k-mesh. The periodic cell is neutral, with one guest, and the sheet free-standing, with no substrate, metal film or field. Energies are static, with no zero-point or thermal terms, and with collinear spin and no spin–orbit coupling.", "search": "The learned potential PET-MAD-S 1.6 proposed the structures: it dropped the atom on up to ten spots of each face (or of one, where they're alike) and put it at 16 random places in the sheet, all within 2.7 Å of the cell's middle, and relaxed 3 ways through, of which 1 had its minima relaxed in DFT. The minima and tops given here were then relaxed in r²SCAN+rVV10, with every atom free and the cell fixed, the tops by a climbing elastic band. The atom was also dropped on any of the usual sites that those lacked in r²SCAN+rVV10 itself. The path is the lowest over all those hops, which may be joined through copies by symmetry. Hops that looked far lower than the highest weren't climbed. No path was tried on which the atom stays behind in place of one of the sheet's, so a lower route may exist.", "lab_check": "The barriers are unchecked, as we found no measured one for a metal's passage through a known opening. Against related measurements, mostly on supported sheets or bulk crystals, r²SCAN+rVV10 missed two of our marks. Taking a top under the free atom's energy plus 0.3 eV as passable, it gave 4 of 5 reported outcomes (3 of them inferred with DFT's help), but not the only one that was blocked, Au at bilayer silica. For K on graphene it gave a binding 46% (0.46 eV) stronger, and a height just over 7% lower, than those on graphite, against marks of 25% and 7%. It met our marks on 6 bond lengths in graphene's holes (1.2% off on average; 4 are EXAFS fits of N-doped carbon powders) and on adatoms' sites and magnetism (5 of 6 right, but not Co's site).", "known_errors": "The search can miss a lower path or minimum. A second one, with other random starts and twice the effort, moved 5 of 58 random cases' barriers by over 0.1 eV: one down by 0.4 eV (53%), and four up by 8 to 14%. Another learned potential led DFT to a barrier over 0.1 eV lower in 2 of 27 (by 4 to 5%), and to such a deeper minimum in 1 of 28 (by 7% of its binding). Cells about twice as large moved 10 barriers by 0.05 eV on average (1.5% of their mean, but 45% of the smallest), and their binding energies by up to 7%, though the cases that depend most on the k-mesh weren't among them. In 4 cases VASP, on the same structures, differed by up to 0.02 eV in the barrier (at most 8%) and up to 0.13 eV in the binding energy (29% of that one).", "definitions": "A minimum counts if the guest has pulled none of the sheet's atoms from its place, or else only where no other was found. A landing is the lowest such one that an atom dropped from that side relaxed into, which can lie within the sheet, or at which the proposed paths stopped at over 2.8 Å from the middle on that side, if the way from there has the same top. A barrier is the path's top over that landing, so it leaves out the energy to get away again afterwards. The binding energy is the free atom's and the empty sheet's, less that of the deepest minimum that counts, which needn't lie on the path. A height is over the sheet's middle plane, as that lies about the atom. The solid metal is α-Ga. An atom is out of its place if it has lost over half of its bonds or, except at a landing, if the guest has taken its site. Such exchanges weren't searched for, and can lie much deeper.", "empty_sheet": {"cell": "Ga32S32", "unstrained_lattice_constant_A": 3.577, "faces_are_alike": true, "widest_straight_channel_radius_to_the_nuclei_A": 2.06, "cell_moment_muB": {"r²SCAN+rVV10": 0.0, "HSE06+rVV10": 0.0, "rev-vdW-DF2": 0.0, "RPBE": 0.0}, "highest_filled_and_lowest_empty_level_from_the_upper_vacuum_eV": {"r²SCAN+rVV10": [-6.58, -3.68], "HSE06+rVV10": [-6.94, -3.62]}}, "free_atom_moment_muB": {"r²SCAN+rVV10": 1.0, "HSE06+rVV10": 1.0, "rev-vdW-DF2": 1.0, "RPBE": 1.0}, "energies": {"barrier_from_above_eV": {"r²SCAN+rVV10": 1.75, "HSE06+rVV10": 1.77, "rev-vdW-DF2": 2.05, "RPBE": 2.14}, "binding_energy_eV": {"r²SCAN+rVV10": 0.78, "HSE06+rVV10": 0.81, "rev-vdW-DF2": 0.94, "RPBE": 0.46}, "top_over_the_free_atom_eV": {"r²SCAN+rVV10": 0.97, "HSE06+rVV10": 0.96, "rev-vdW-DF2": 1.12, "RPBE": 1.68}, "deepest_minimum_over_the_solid_metal_eV": {"r²SCAN+rVV10": 2.26}, "top_over_the_solid_metal_eV": {"r²SCAN+rVV10": 4.01}}, "agreement": {"barrier_from_above": "The 4 functionals span 0.39 eV (22% of r²SCAN+rVV10's value), and agree on the sign.", "binding_energy": "The 4 functionals span 0.48 eV (62% of r²SCAN+rVV10's value), and agree on the sign.", "top_over_the_free_atom": "The 4 functionals span 0.72 eV (74% of r²SCAN+rVV10's value), and agree on the sign."}, "rates": {"about": "log₁₀ of the passages a second of an atom at the upper landing, by Arrhenius's law with an assumed, and not calculated, attempt frequency of 10¹³ per second. It leaves out getting away on the far side, and the atom's leaving by easier ways.", "at_100_C": {"r²SCAN+rVV10": -10.6, "HSE06+rVV10": -10.9, "rev-vdW-DF2": -14.7, "RPBE": -15.9, "spread_in_decades": 5.3}, "at_400_C": {"r²SCAN+rVV10": -0.1, "HSE06+rVV10": -0.3, "rev-vdW-DF2": -2.3, "RPBE": -3.0, "spread_in_decades": 2.9}}, "landing_from_above": {"height_A": 4.25, "nearest_neighbours_A": {"S": [2.78, 2.78, 2.84]}, "guest_hirshfeld_moment_muB": 0.19, "guest_bader_charge_e": 0.56, "largest_move_of_a_sheet_atom_A": 0.24, "cell_moment_muB": {"r²SCAN+rVV10": 1.0, "HSE06+rVV10": 1.0, "rev-vdW-DF2": 1.0, "RPBE": 1.0}, "highest_filled_and_lowest_empty_level_from_the_upper_vacuum_eV": {"r²SCAN+rVV10": [-3.89, -3.51], "HSE06+rVV10": [-3.92, -3.37]}}, "top_of_the_path": {"height_A": 0.63, "nearest_neighbours_A": {"S": [2.29], "Ga": [2.39, 2.58]}, "guest_hirshfeld_moment_muB": 0.14, "guest_bader_charge_e": 0.33, "sheet_bonds_opened": ["Ga–S from 2.33 to 3.91 Å"], "largest_move_of_a_sheet_atom_A": 0.91, "cell_moment_muB": {"r²SCAN+rVV10": 1.0, "HSE06+rVV10": 1.0, "rev-vdW-DF2": 1.0, "RPBE": 1.0}, "highest_filled_and_lowest_empty_level_from_the_upper_vacuum_eV": {"r²SCAN+rVV10": [-4.92, -4.36], "HSE06+rVV10": [-5.1, -4.27]}, "energy_of_bending_the_sheet_alone_eV": 2.94}, "path": {"about": "From above to below, in r²SCAN+rVV10, without the finer mesh. Energies count from the landing from above, and the images' include the smearing's entropy.", "steps": [{"minimum_eV": 0.0, "height_A": 4.25, "nearest_neighbours_A": {"S": [2.78, 2.78, 2.84]}}, {"hop": "climbed", "top_eV": 1.58, "images_height_A": [4.25, 4.39, 4.38, 4.32, 3.96, 3.44, 3.21, 2.67, 2.14], "images_eV": [0.0, 0.03, 0.11, 0.31, 0.58, 1.21, 1.58, 1.23, 0.96], "images_cell_moment_muB": [1.0, 1.0, 1.0, 1.0, 1.0, 1.0, 1.0, 1.0, 1.0]}, {"minimum_eV": 0.96, "height_A": 2.14, "nearest_neighbours_A": {"S": [2.12], "Ga": [2.42, 2.42]}}, {"hop": "climbed", "top_eV": 1.79, "images_height_A": [2.14, 1.25, 0.74, 0.63, 0.53], "images_eV": [0.96, 1.48, 1.44, 1.79, 1.78], "images_cell_moment_muB": [1.0, 1.0, 1.0, 1.0, 1.0]}, {"minimum_eV": 1.78, "height_A": 0.53, "nearest_neighbours_A": {"S": [2.32], "Ga": [2.39, 2.53, 2.6]}}, {"hop": "climbed", "top_eV": 1.79, "images_height_A": [0.53, 0.58, -0.35, -0.63, -0.53], "images_eV": [1.78, 1.37, 1.47, 1.79, 1.78], "images_cell_moment_muB": [1.0, 1.0, 1.0, 1.0, 1.0], "its_dips_relaxed": [{"minimum_eV": 1.36, "height_A": 0.73, "nearest_neighbours_A": {"S": [2.33, 2.55], "Ga": [2.54, 2.56, 2.64]}}]}, {"minimum_eV": 1.78, "height_A": -0.53, "nearest_neighbours_A": {"S": [2.32], "Ga": [2.39, 2.53, 2.6]}}, {"hop": "a copy of another by symmetry", "top_eV": 1.79, "images_height_A": [-0.53, -0.63, -0.74, -1.25, -2.14], "images_eV": [1.78, 1.79, 1.44, 1.48, 0.96], "images_cell_moment_muB": [1.0, 1.0, 1.0, 1.0, 1.0]}, {"minimum_eV": 0.96, "height_A": -2.14, "nearest_neighbours_A": {"S": [2.12], "Ga": [2.42, 2.42]}}, {"hop": "climbed", "top_eV": 1.58, "images_height_A": [-2.14, -2.64, -3.21, -3.5, -4.01, -4.35, -4.38, -4.35, -4.25], "images_eV": [0.96, 1.19, 1.58, 1.12, 0.53, 0.26, 0.07, 0.07, 0.0], "images_cell_moment_muB": [1.0, 1.0, 1.0, 1.0, 1.0, 1.0, 1.0, 1.0, 1.0]}, {"minimum_eV": 0.0, "height_A": -4.25, "nearest_neighbours_A": {"S": [2.78, 2.78, 2.84]}}]}, "structures": {"about": "Cartesian positions in Å, from r²SCAN+rVV10, of the guest and of 24 of the sheet's atoms about its way.", "cell": [[14.308, 0.0, 0.0], [-7.154, 12.391, 0.0], [0.0, 0.0, 19.0]], "empty": ["Ga 0.00 2.07 1.22", "Ga 0.00 2.07 -1.22", "S 1.79 1.03 2.29", "S 1.79 1.03 -2.29", "Ga 1.79 -1.03 1.22", "Ga 1.79 -1.03 -1.22", "S 3.58 -2.07 2.29", "S 3.58 -2.07 -2.29", "Ga 3.58 2.07 1.22", "Ga 3.58 2.07 -1.22", "S -1.79 -5.16 2.29", "S -1.79 -5.16 -2.29", "S -3.58 -2.07 2.29", "S -3.58 -2.07 -2.29", "Ga -3.58 2.07 1.22", "Ga -3.58 2.07 -1.22", "S -1.79 1.03 2.29", "S -1.79 1.03 -2.29", "Ga 0.00 -4.13 1.22", "Ga 0.00 -4.13 -1.22", "Ga -1.79 -1.03 1.22", "Ga -1.79 -1.03 -1.22", "S 0.00 -2.07 2.29", "S 0.00 -2.06 -2.29"], "landing_from_above": ["Ga -0.26 -0.15 4.26", "Ga 0.04 2.06 1.22", "Ga 0.07 2.07 -1.21", "S 1.66 0.96 2.48", "S 1.85 1.07 -2.31", "Ga 1.81 -0.99 1.23", "Ga 1.82 -0.97 -1.21", "S 3.57 -2.06 2.29", "S 3.58 -2.07 -2.27", "Ga 3.54 2.05 1.19", "Ga 3.69 2.13 -1.24", "S -1.81 -5.19 2.29", "S -1.77 -5.14 -2.29", "S -3.58 -2.07 2.30", "S -3.57 -2.06 -2.31", "Ga -3.63 2.08 1.22", "Ga -3.55 2.07 -1.22", "S -1.80 1.01 2.27", "S -1.75 1.05 -2.27", "Ga -0.02 -4.18 1.22", "Ga 0.01 -4.11 -1.22", "Ga -1.83 -1.06 1.17", "Ga -1.79 -1.03 -1.26", "S -0.02 -2.06 2.26", "S 0.03 -2.04 -2.27"], "top_of_the_path": ["Ga -0.19 -1.48 0.66", "Ga -0.01 1.99 1.17", "Ga -0.05 2.05 -1.26", "S 1.80 1.08 2.37", "S 1.79 0.99 -2.18", "Ga 2.28 -1.05 1.52", "Ga 1.72 -1.00 -1.01", "S 3.94 -2.21 2.62", "S 3.47 -2.06 -2.16", "Ga 3.60 2.09 1.29", "Ga 3.58 2.08 -1.15", "S -1.76 -5.10 2.26", "S -1.77 -5.14 -2.22", "S -3.57 -2.04 2.20", "S -3.80 -2.16 -2.61", "Ga -3.59 2.10 1.11", "Ga -3.60 2.11 -1.33", "S -1.85 0.97 2.15", "S -1.82 1.19 -2.55", "Ga 0.14 -4.11 1.39", "Ga -0.05 -4.00 -1.15", "Ga -2.46 -0.73 0.68", "Ga -2.08 -0.94 -1.70", "S 0.53 -2.21 2.70", "S -0.12 -2.03 -2.39"]}, "run_times": ["relaxation with r²SCAN+rVV10 in our DFT code (4 atoms): 8 s on 8 vCPUs (AMD EPYC).", "starting structures, relaxed by the learned potential PET-MAD-S 1.6 (64 atoms): 28 s on 4 vCPUs (AMD EPYC).", "r²SCAN+rVV10 relaxations in our DFT code, with searches for lower electronic states, 9 runs (64 to 65 atoms): 24 to 177 s each on 16 vCPUs (AMD EPYC, AMD EPYC 9755, Intel Xeon).", "a search for resting places and paths, by the learned potential PET-MAD-S 1.6 (65 atoms): 489 s on 8 vCPUs (Intel Xeon).", "r²SCAN+rVV10 climbing elastic band in our DFT code, with a search for lower electronic states at its top, 4 runs (65 atoms): 411 to 1,016 s each on 16 vCPUs (AMD EPYC, Intel Xeon).", "single points in our DFT code, with searches for lower electronic states, by r²SCAN+rVV10, rev-vdW-DF2, RPBE, 4 runs (1 to 65 atoms): 168 to 511 s each on 16 vCPUs (AMD EPYC, Intel Xeon).", "HSE06+rVV10 single point in our DFT code, started from r²SCAN+rVV10's, with searches for lower electronic states, 2 runs (65 atoms): 19 to 27 s each on one H100.", "single points in our DFT code, with searches for lower electronic states, by r²SCAN+rVV10 (64 atoms): 22 s on 16 vCPUs (AMD EPYC).", "HSE06+rVV10 single point in our DFT code, started from r²SCAN+rVV10's, with searches for lower electronic states, 2 runs (1 to 64 atoms): 24 to 25 s each on one H200.", "r²SCAN+rVV10 relaxation of the solid metal in our DFT code (4 atoms): 23 s on 8 vCPUs (AMD EPYC)."]}